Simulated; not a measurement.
{"material": "amorphous Zn₄₈In₃₈Sn₁₄ oxide", "family": "amorphous oxide semiconductors", "design": {"base": "Zn", "second": "Sn", "second_percent": 14, "third": "In", "third_percent": 38, "fourth": null, "fourth_percent": 0}, "nominal_atomic_percent": {"In": 16.31, "O": 57.08, "Sn": 6.01, "Zn": 20.6}, "method": "One cell of this glass, which learned potentials quenched from the melt and DFT then relaxed. One cell's values scatter about the glass's. Springs kept the hot anions from pairing. So fast a quench leaves more disorder than a real glass has, and the composition may really crystallise or unmix. VASP then calculated the cells in r²SCAN+rVV10 at one k-point, without spin. A cell counts as relaxed if no force is over 0.15 eV/Å. A learned potential proposes how the ions follow a strain or a field, and directions in which it slides are pinned. That can leave one cell's modulus a fifth too high. The moduli are Voigt's averages, an upper bound. Neighbours are counted within 1.32 times the cation's usual distance to its three nearest anions, and their means are over the cations. The mean bond length averages each kind of bond's median. The formation energy is from the elements' crystals and molecules, whose runs had their own cutoff and k-meshes, with no correction. The electrons' responses are plain r²SCAN's. ε∞ is from our DFT code, by perturbation theory on a 3×3×3 mesh, with the cells as VASP had relaxed them. The ions' part of κ is VASP's, with Born charges from a finite field at one k-point. The spectrum is VASP's, of independent electrons on a 3×3×3 mesh, with the empty bands raised by HSE06's shift. Tauc's line is fitted where α is 30,000 to 200,000 per cm, and no gap is given where it ends well below the cells' lowest transitions. The index is at 633 nm, from our DFT code's ε∞, with that spectrum's dispersion.", "check_against_measurements": {"summary": "Against measurements on dense films and bulk glasses of oxides and oxynitrides, this method's mean error, and its root-mean-square error in a change, were: density 1% low and 5% (45 cases); Young's modulus 18% low and 21% (29 cases); index 1% high and 3% (34 cases); dielectric constant κ 3% low and 37% (76 cases); Tauc gap 13% low and 23% (31 cases, and 1 with no value). Over amorphous materials of all sorts, they were 1% high and 2% for 50 bond lengths, and 1% high and 13% for 53 coordination numbers. No formation energy or thermal conductivity was compared. Those cases had ε∞ from VASP's finite field at one k-point, so the index and κ with our DFT code's ε∞ haven't been compared with measurements.", "properties": {"density": {"bar": "met", "least_change_taken_as_resolved": "12%"}, "Young's modulus": {"bar": "missed, with an error in a change of 21% (23% among films), against a bar of 11% and 64% for predicting no change", "least_change_taken_as_resolved": "26%"}, "refractive index": {"bar": "missed, with an error in a change of 4.1% among films, against a bar of 3.5% and 19% for predicting no change", "least_change_taken_as_resolved": "7%"}, "dielectric constant κ": {"bar": "missed, with an error in a change of 37% (45% among films), against a bar of 15% and 90% for predicting no change", "least_change_taken_as_resolved": "57%"}, "mean bond length": {"bar": "missed, with an error in a change of 2.7% among films, against a bar of 2% and 22% for predicting no change", "least_change_taken_as_resolved": "4%"}, "mean coordination number": {"bar": "missed, with an error in a change of 13% (15% among films), against a bar of 10% and 69% for predicting no change", "least_change_taken_as_resolved": "17%"}}}, "atoms_in_the_cell": {"In": 16, "O": 56, "Sn": 6, "Zn": 20}, "density_g_per_cm3": 6.418, "youngs_modulus_gpa": 111.526, "mean_coordination": 5.048, "mean_bond_length_angstrom": 2.086, "formation_energy_ev_per_atom": -1.693, "static_dielectric_constant": 15.539, "refractive_index": 2.193, "bulk_modulus_gpa": 101.233, "shear_modulus_gpa": 42.36, "electronic_dielectric_constant": 4.478, "hse06_gap_between_levels_at_gamma_ev": 1.901, "failures": [], "structure_from_the_learned_potential": {"cubic_cell_side_angstrom": 10.73, "positions_angstrom": {"In": [[1.85, 6.466, 5.598], [9.088, 8.919, 10.046], [4.177, 10.624, 0.684], [6.204, 2.169, 8.474], [6.996, 4.67, 6.265], [8.928, 3.0, 3.361], [1.435, 5.356, 2.53], [9.103, 3.691, 9.509], [6.057, 1.289, 3.58], [6.786, 8.544, 1.997], [0.176, 0.856, 9.705], [3.382, 8.062, 8.418], [6.533, 7.427, 9.07], [4.448, 5.077, 8.192], [8.876, 1.842, 6.599], [3.264, 2.783, 10.154]], "O": [[3.157, 5.922, 3.812], [7.385, 0.709, 7.59], [2.267, 8.369, 4.732], [8.264, 9.917, 2.64], [1.995, 1.642, 8.811], [10.088, 0.081, 6.086], [0.924, 10.307, 1.154], [4.931, 8.621, 4.549], [5.202, 3.416, 7.016], [8.586, 6.084, 5.743], [1.627, 7.184, 9.381], [2.203, 7.341, 1.638], [10.311, 2.342, 8.092], [8.247, 7.024, 2.522], [10.129, 3.047, 5.247], [10.08, 4.513, 2.064], [4.999, 4.519, 1.789], [7.107, 8.605, 10.659], [7.493, 4.095, 4.27], [1.709, 3.293, 3.077], [6.218, 6.032, 7.619], [7.72, 9.051, 5.62], [7.944, 3.47, 7.68], [3.186, 1.681, 1.133], [3.072, 9.461, 10.06], [5.145, 0.61, 5.472], [10.549, 9.249, 3.96], [4.685, 2.851, 3.936], [7.763, 5.114, 10.707], [5.13, 3.747, 9.837], [4.541, 6.682, 9.686], [10.285, 5.406, 9.684], [3.483, 6.561, 6.909], [4.644, 1.012, 9.452], [0.278, 9.55, 9.35], [5.395, 8.705, 7.672], [10.3, 1.459, 2.896], [7.213, 2.442, 2.059], [5.072, 7.387, 1.905], [2.323, 2.749, 5.994], [2.529, 4.688, 0.758], [3.429, 9.793, 2.469], [10.696, 2.675, 10.625], [0.308, 6.21, 4.087], [2.546, 4.247, 8.765], [0.67, 5.124, 6.902], [1.919, 0.323, 4.685], [9.037, 0.18, 10.709], [5.97, 0.021, 1.744], [7.921, 1.269, 4.625], [8.668, 7.631, 8.478], [7.435, 2.414, 10.198], [2.651, 9.723, 7.061], [5.866, 5.967, 4.919], [0.228, 7.863, 6.613], [10.233, 7.778, 0.842]], "Sn": [[8.866, 10.223, 4.524], [1.349, 8.555, 0.17], [1.28, 3.26, 7.538], [3.601, 7.902, 3.182], [0.957, 9.568, 5.791], [6.477, 3.801, 0.676]], "Zn": [[8.85, 7.798, 6.545], [10.063, 7.622, 3.015], [7.591, 6.057, 3.973], [10.653, 6.736, 8.259], [4.095, 6.065, 0.753], [3.223, 0.192, 8.43], [9.28, 5.929, 0.909], [3.735, 10.031, 5.226], [1.691, 10.517, 2.876], [1.424, 5.325, 10.078], [4.922, 4.856, 3.75], [4.173, 2.343, 5.761], [1.07, 2.147, 4.56], [5.238, 7.397, 6.059], [9.845, 10.68, 1.762], [3.501, 3.041, 2.427], [0.469, 2.793, 1.665], [10.085, 4.984, 5.383], [6.364, 10.118, 6.648], [7.425, 0.876, 0.728]]}}, "structure_relaxed_by_dft": {"cubic_cell_side_angstrom": 10.714, "positions_angstrom": {"In": [[1.834, 6.455, 5.596], [9.051, 8.932, 10.048], [4.305, 10.561, 0.556], [6.203, 2.18, 8.493], [6.969, 4.662, 6.265], [8.903, 2.997, 3.378], [1.419, 5.321, 2.533], [9.11, 3.701, 9.478], [6.04, 1.322, 3.587], [6.751, 8.537, 2.014], [0.187, 0.834, 9.765], [3.375, 8.039, 8.381], [6.544, 7.321, 9.13], [4.418, 5.049, 8.188], [8.863, 1.827, 6.604], [3.209, 2.763, 10.209]], "O": [[3.138, 5.888, 3.795], [7.379, 0.708, 7.619], [2.246, 8.318, 4.662], [8.209, 9.915, 2.664], [1.991, 1.627, 8.845], [10.093, 0.101, 6.035], [0.967, 10.367, 1.077], [4.919, 8.625, 4.491], [5.187, 3.398, 7.021], [8.56, 6.081, 5.743], [1.625, 7.168, 9.362], [2.212, 7.255, 1.581], [10.286, 2.305, 8.097], [8.217, 7.014, 2.503], [10.097, 3.04, 5.251], [10.03, 4.516, 2.064], [4.974, 4.496, 1.798], [7.054, 8.624, 10.649], [7.455, 4.087, 4.279], [1.697, 3.264, 3.067], [6.206, 5.983, 7.648], [7.659, 9.02, 5.673], [7.938, 3.468, 7.671], [3.198, 1.576, 1.213], [3.07, 9.442, 9.983], [5.154, 0.617, 5.48], [10.446, 9.21, 3.947], [4.658, 2.857, 3.953], [7.671, 5.222, 10.648], [5.098, 3.695, 9.853], [4.511, 6.646, 9.681], [10.252, 5.425, 9.696], [3.48, 6.538, 6.883], [4.635, 0.994, 9.418], [0.257, 9.515, 9.327], [5.384, 8.655, 7.683], [10.277, 1.471, 2.884], [7.199, 2.491, 2.076], [5.087, 7.316, 1.918], [2.285, 2.682, 6.009], [2.507, 4.597, 0.756], [3.463, 9.689, 2.274], [0.028, 2.724, 10.573], [0.3, 6.168, 4.092], [2.534, 4.228, 8.769], [0.666, 5.108, 6.918], [1.973, 0.324, 4.523], [9.073, 0.175, 0.079], [5.984, 0.071, 1.751], [7.896, 1.279, 4.638], [8.657, 7.613, 8.498], [7.468, 2.456, 10.204], [2.644, 9.722, 6.97], [5.854, 5.981, 4.925], [0.235, 7.876, 6.571], [10.224, 7.813, 0.871]], "Sn": [[8.783, 10.184, 4.558], [1.363, 8.556, 0.167], [1.266, 3.235, 7.557], [3.582, 7.878, 3.143], [0.962, 9.567, 5.647], [6.474, 3.838, 0.673]], "Zn": [[8.851, 7.784, 6.561], [10.039, 7.566, 3.027], [7.573, 6.055, 3.965], [10.647, 6.766, 8.251], [4.052, 6.043, 0.756], [3.185, 0.187, 8.373], [9.25, 5.945, 0.889], [3.742, 10.029, 5.193], [2.033, 0.215, 2.59], [1.421, 5.322, 10.064], [4.909, 4.859, 3.764], [4.144, 2.325, 5.776], [1.033, 2.114, 4.549], [5.253, 7.421, 6.043], [9.923, 10.534, 1.889], [3.503, 3.071, 2.418], [0.421, 2.801, 1.654], [10.053, 4.97, 5.418], [6.31, 10.108, 6.715], [7.497, 0.923, 0.803]]}}, "run_times": ["r²SCAN response to a field in our DFT code, 4 runs (98 to 100 atoms): 28 to 31 s each on one H100."]}